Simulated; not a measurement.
{"formula": "K3PuO4", "space_group": "Cmmm", "property": "electric field gradients and quadrupole couplings", "method": {"name": "r²SCAN+U (U = 1 eV on Pu)", "program": "dft", "known_error": "In our tests on 74 crystals, none a known magnet or with a U, 83 quadrupole couplings lay typically 10% from the measured ones, but small ones can be far off, and in four salts with nearly degenerate d orbitals Fe's Mössbauer splittings were mostly 1.6 to 3 times too large."}, "notes": ["The gradients are for atoms at rest. Vzz is the tensor's principal value of largest size. A coupling is the size of eQVzz/h, for the isotope's tabulated quadrupole moment Q (Stone, IAEA, INDC(NDS)-0833, 2021). A site's number counts its element's sites in the structure's order.", "Spin–orbit coupling is left out, which can move the gradients at and beside Pu. In our tests it moved some heavy elements' by next to nothing, and Bi's in Bi₂Se₃ by over half.", "The gradients are those of the magnetic state, whose order, uneven filling of the orbitals or slight distortion can give a site a gradient or an asymmetry that the structure's symmetry forbids. Where it makes a site's atoms differ, the largest is given. An NQR line leaves out the hyperfine field of that order, which would split it.", "The remaining notes are on the crystal's structure and ground state.", "r²SCAN+U can choose the wrong magnetic order, or give one to a crystal that really has none."], "caution": "The crystal's structure or ground state is in some doubt; see the notes after the results.", "values": {"sites": {"K1": {"Vzz_1e21_V_per_m2": 4.71, "asymmetry": 0.72, "Vzz_axis": "along b", "isotope": "39K", "quadrupole_coupling_size_MHz": 6.87, "highest_NQR_line_MHz": 3.72}, "K2": {"Vzz_1e21_V_per_m2": -5.05, "asymmetry": 0.68, "Vzz_axis": "at 50° to its shortest bond (to O)", "isotope": "39K", "quadrupole_coupling_size_MHz": 7.36, "highest_NQR_line_MHz": 3.95}, "Pu": {"Vzz_1e21_V_per_m2": null}, "O1": {"Vzz_1e21_V_per_m2": -3.83, "asymmetry": 0.16, "isotope": "17O", "quadrupole_coupling_size_MHz": 2.37, "highest_NQR_line_MHz": 0.709}, "O2": {"Vzz_1e21_V_per_m2": 4.68, "asymmetry": 0.32, "isotope": "17O", "quadrupole_coupling_size_MHz": 2.9, "highest_NQR_line_MHz": 0.853}}}, "structure": {"cell": {"a": 7.328, "b": 10.792, "c": 3.565}, "sites": [["K", "2a", 0, 0, 0], ["K", "4f", 0.25, 0.25, 0.5], ["Pu", "2b", 0.5, 0, 0], ["O", "4h", 0.2963, 0, 0.5], ["O", "4i", 0, 0.3186, 0]], "relaxed_in": "r²SCAN+U (U = 1 eV on Pu)", "starting_structure": "a calculated one from the Open Quantum Materials Database"}, "ground_state": {"method": "r²SCAN+U", "program": "dft", "energy_above_hull_meV_per_atom": 0, "magnetic_order": "antiferromagnetic"}, "notes_on_the_results": {"notes": ["In 10²¹ V/m², Vzz comes out as −52.8 (asymmetry 0.04) at Pu. That isn't given as a value, since the f shell may be partly filled, and this calculation can't be relied on for which of its orbitals are filled.", "The remaining notes are on the crystal's structure and ground state.", "The ground state's moments on plutonium are the spins alone, without the orbital moments that spin–orbit coupling brings. The real moments on plutonium, and their order, may be quite different, or they may vanish.", "An order of the f orbitals strains the crystal by up to 0.2%, which is averaged out in the structure that is given.", "The electrons with a U may settle in several states, and this is the lowest that a search found in this cell."]}, "run_times": {"this_property": ["r²SCAN+U single point with electric field gradients (16 atoms, 147 k-points, spin-polarised): 28 s on 16 vCPUs (Intel Xeon)."]}}